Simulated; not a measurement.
{"formula": "Ba6PdPtAu2", "space_group": "R3", "property": "Mössbauer parameters", "of": {"nucleus": "197Au"}, "method": {"name": "r²SCAN", "program": "dft", "known_error": "Those of linear gold(I) were 11 to 38% too small, and those of square-planar gold(III) up to 1.9 mm/s off, most of all where the measured one is near zero."}, "notes": ["Spin–orbit coupling is left out, which can move the gradients at and beside Pt and Au. In our tests it moved some heavy elements' by next to nothing, and Bi's in Bi₂Se₃ by over half.", "The line was fitted to shifts from −1.47 to +2.45 mm/s, so one outside that range may be further off."], "caution": "Some of these results are doubtful; see the notes after them.", "structure": {"cell": {"a": 8.024, "c": 22.482}, "sites": [["Ba", "9b", 0.0024, 0.3561, 0], ["Ba", "9b", 0.0101, 0.6506, 0.4984], ["Pd", "3a", 0, 0, 0.246], ["Pt", "3a", 0, 0, 0.7457], ["Au", "3a", 0, 0, 0.4241], ["Au", "3a", 0, 0, 0.9262]], "relaxed_in": "r²SCAN", "starting_structure": "a calculated one from the Alexandria database"}, "values": {"sites": {"Au1": {"isomer_shift_mm_per_s": null, "quadrupole_splitting_mm_per_s": -0.23, "Vzz_1e21_V_per_m2": -2.21, "asymmetry": 0, "Vzz_axis": "along c"}, "Au2": {"isomer_shift_mm_per_s": null, "quadrupole_splitting_mm_per_s": -0.5, "Vzz_1e21_V_per_m2": -4.67, "asymmetry": 0, "Vzz_axis": "along c"}}}, "ground_state": {"method": "r²SCAN", "program": "dft", "energy_above_hull_meV_per_atom": 33, "magnetic_order": "none"}, "notes_on_the_results": {"notes": ["The parameters are for atoms at rest. Velocities are for the γ ray of 77.3 keV. The splitting has the sign of eQVzz, for the ground level's tabulated quadrupole moment Q of +547 mb (Stone, IAEA, INDC(NDS)-0833, 2021). A site's number counts its element's sites in the structure's order.", "At Au1 the isomer shift comes out as +8.67 mm/s.", "At Au1, a coarser mesh of k-points changes the quadrupole splitting by 0.02 mm/s.", "At Au2 the isomer shift comes out as +8.65 mm/s.", "By Löwdin's projections in the DFT code, Au1's d orbitals hold 9.72 electrons, and dxy + dx²−y² − (dxz + dyz)/2 − dz² is 0.00, with z along the axis of Vzz; Au2's d orbitals hold 9.72 electrons, and dxy + dx²−y² − (dxz + dyz)/2 − dz² is 0.00, with z along the axis of Vzz. These counts move charge from anions to cations, so they compare only between sites with like neighbours, and to about 0.03 electron. A positive imbalance makes Vzz more positive, but uneven p orbitals, which aren't counted, often outweigh it.", "The isomer shift is against a source in Pt, from the density at the nucleus by a straight line that is fitted to the measured shifts of 12 sites. It misses those by nearly a fifth of their range, so the shift isn't given as a value."]}, "run_times": {"this_property": ["r²SCAN single point with electric field gradients (10 atoms, 10×10×10 k-mesh): 74 s on 16 vCPUs (Intel Xeon).", "r²SCAN single point with electric field gradients on a coarser k-mesh as a check (10 atoms, 448 k-points): 2.0 min on 4 vCPUs (Intel Xeon).", "r²SCAN single point (10 atoms, 6×6×6 k-mesh): 21 s on 16 vCPUs (AMD EPYC).", "Together these used 33 vCPU-minutes."]}}